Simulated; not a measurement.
{"formula": "Ba3Sn2P4", "space_group": "P2_1/c", "property": "point defect", "of": {"defect": "Si on P's site", "site": ["P", "4e", 0.4688, 0.072, 0.2811]}, "method": {"name": "r²SCAN+rVV10 supercell at one k-point, searched from several starting structures in PBEsol, corrected for its size, and set against HSE06's band edges", "program": "VASP 6.6.1, with our DFT code for the band edges and the permittivity, and pydefect 0.10.1 for the correction", "known_error": "Twenty-four acceptors' levels were 0.26 eV from measured ones on average, and mostly too deep; formation energies were 0.5 eV off for Schottky and Frenkel pairs, nearly all in halides, and a like calculation of neutral oxygen vacancies was 0.8 eV off."}, "notes": ["Only the nearest neighbours are listed, so longer bonds may be left out."], "caution": "Some of these results are doubtful; see the notes after them.", "values": {"host_band_gap_eV": 1.34, "stable_charges": [0, -1], "further_charges_may_be_stable": true, "transition_levels": [{"charges": "0/-1", "above_valence_band_eV": 0.61, "below_conduction_band_eV": 0.74}], "formation_energy_with_fermi_level_at_valence_band_top_eV": {"0": 1.73, "-1": 2.34}, "formation_energy_with_fermi_level_in_mid_gap_eV": 1.66, "growth_for_these_energies": {"favours_the_defect": "most", "chemical_potentials_from_elements_at_0_K_eV": {"Si": -0.4, "P": -0.63}, "in_equilibrium_with": ["solid BaSn₂ from the Materials Project", "solid Ba₄SiP₄ from the Materials Project", "solid Ba₁₃Sn₈Si₆P₂₂ (structure by analogy)"]}, "unpaired_electrons": {"0": 1, "-1": 0}, "capture_of_a_carrier": {"charge_before": 0, "captures": "electron", "zero_phonon_line_eV": 0.74, "relaxation_energy_eV": 0.15, "mean_phonon_energy_meV": 25, "huang_rhys_factor": 6.1, "classical_barrier_to_nonradiative_capture_eV": 0.55, "emission_peak_if_radiative_eV": 0.58, "emission_width_at_300_K_eV": 0.22}}, "structure": {"cell": {"a": 7.906, "b": 19.331, "c": 7.878, "beta": 112.82}, "sites": [["Ba", "4e", 0.1813, 0.1955, 0.0515], ["Ba", "4e", 0.233, 0.0614, 0.5481], ["Ba", "4e", 0.2968, 0.688, 0.9302], ["Sn", "4e", 0.2276, 0.5055, 0.5542], ["Sn", "4e", 0.3542, 0.6203, 0.413], ["P", "4e", 0.0268, 0.5571, 0.7099], ["P", "4e", 0.0694, 0.6793, 0.1989], ["P", "4e", 0.4421, 0.1897, 0.8166], ["P", "4e", 0.4688, 0.072, 0.2811]], "relaxed_in": "r²SCAN+rVV10", "starting_structure": "a measured one from the Crystallography Open Database"}, "ground_state": {"method": "r²SCAN+rVV10", "program": "our DFT code", "energy_above_hull_meV_per_atom": 0, "magnetic_order": "none"}, "notes_on_the_results": {"notes": ["Charges from +1 to −1 were calculated, in a supercell of 108 atoms whose images lie 13.1 Å apart. There, at one mean-value k-point, away from Γ, VASP relaxed ten defect structures with PBEsol, and then, with r²SCAN+rVV10, the best at each charge that the defect held. A relaxation stops, often at its first step in the second functional, once it is predicted to gain under 4 meV more in the first or 8 meV in the second, and that gain is counted. One that runs out of steps may have up to 50 meV left. The size correction (after Kumagai and Oba) uses a static permittivity of 16.8 to 18.2 by axis. Of three sites it is on the one that is lowest at a charge of −1, by 0.07 and 0.68 eV in PBEsol. Its other charges were started only there, and on another site its levels may differ. Of the four sites that P has, only three were calculated.", "Aligned by the mean electrostatic potential, HSE06's valence-band top lies 0.23 eV below r²SCAN+rVV10's, and its conduction-band bottom 0.18 eV above r²SCAN+rVV10's, whose gap is 0.94 eV with the supercell's settings. These values leave out spin–orbit coupling, which hardly changes the ground state's gap. Unless it is said below, a deep level stays put while those edges move, so its depth changes by that edge's shift.", "At a charge of −1, it has 2 Sn at 2.55 to 2.61 Å, where P had 2 Sn at 2.54 to 2.61 Å. At a charge of 0, with one unpaired electron and 37% of the atoms' spin on one Si, it has 2 Sn at 2.56 to 2.62 Å, where P had 2 Sn at 2.54 to 2.61 Å. At a charge of +1, it has 2 Sn at 2.55 to 2.60 Å, where P had 2 Sn at 2.54 to 2.61 Å.", "At a charge of 0 the defect can capture an electron from the conduction-band bottom, which frees 0.74 eV. The atoms then move, by 1.7 amu^½ Å in mass-weighted distance, and give 0.15 eV to phonons, so the emission peaks at 0.58 eV. Of that relaxation, 0.06 eV is the correction for the cell's size, mostly for the ions' polarisation beyond it. The motion and its forces are only those within the cell. By the forces that set off that motion, the phonons' mean energy is 25 meV, and so the Huang–Rhys factor is 6.1. That makes the band 0.15 eV wide at half its height in the cold, and 0.22 eV at 300 K. The two states' parabolas cross 0.55 eV up, which is the classical barrier to capture without light. Any error in HSE06's gap passes into these energies. Stiff modes rule the phonons' mean energy, so the Huang–Rhys factor is a lower bound. In our tests in GaN, this method's emission peaks were 0.15 to 0.9 eV too low.", "The energy at a charge of +1 turns on whether one of its orbitals shifts with a band edge from r²SCAN to HSE06, so neither that nor its levels are settled. Whether a charge more positive than 0 is stable isn't known, since that turns on an energy that this method can't give.", "These numbers aren't settled, and are only for information. With the Fermi level at the valence-band top, the formation energy came out at 1.54 eV at a charge of +1. Counted from the valence-band top, the runs put the level (+1/0) at 0.19 eV.", "The remaining notes are on the crystal's structure and ground state.", "At its size, the gap in r²SCAN+rVV10 is typically 20 to 40% too narrow, by our tests, and can be under half the real one."]}, "run_times": {"this_property": ["Our DFT code, r²SCAN single point (36 atoms, 10 k-points): 37 s on 4 vCPUs (AMD EPYC).", "Our DFT code, r²SCAN single point (36 atoms, 48 k-points): 29 s on 16 vCPUs (AMD EPYC).", "Our DFT code, r²SCAN single point with band energies, 3 runs (36 atoms, 10 k-points): from 17 s (bands at 10 k-points) to 42 s (bands at 43 k-points) on 16 vCPUs (AMD EPYC), summing to 78 s.", "Our DFT code, HSE06 single point with band energies (36 atoms, 6 k-points, bands at 3 k-points): 5.1 min on 32 vCPUs (AMD EPYC).", "Our DFT code, r²SCAN single point with band energies (36 atoms, 20 k-points, bands at 4 k-points): 21 s on 16 vCPUs (AMD EPYC).", "Our DFT code, r²SCAN DFPT Γ-point phonons, permittivity and Born charges with their ground state (36 atoms, 24 k-points, further k-points of its own for the field's response): 8.5 min on 16 vCPUs (AMD EPYC).", "pydefect, finite-size charge corrections, 41 runs: 2 to 10 s each on 4 vCPUs (AMD EPYC), summing to 3.2 min.", "Its runs, timed or not, include those on the perfect crystal, and any on an element, but not those behind its hull of competing phases."]}}